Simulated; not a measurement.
{"formula": "CuAlS2", "space_group": "I-42d", "property": "the elastic constants, and the bulk, shear and Young's moduli, in a hybrid", "method": {"name": "small strains in a hybrid, starting from the crystal as relaxed in r²SCAN0", "program": "dft", "run_in": "r²SCAN0", "as_run": ["The DFT code strained the relaxed crystal in r²SCAN0. Its stresses are corrected for a coarse k-mesh by runs of r²SCAN."], "in_general": "The crystal is strained slightly along each independent direction, in the hybrid that relaxed it and its own magnetic order. Each cell's atoms are relaxed on a coarse k-mesh, and r²SCAN's change of stress on a fine one corrects for that, except in a magnetic or correlated insulator, or where a strain nearly closes r²SCAN's gap. The moduli are Hill's means at 0 K. The DFT code relaxes the crystal and each strained cell's atoms, and gives the stresses. Our own scripts combine them and fit the constants."}, "notes": ["The DFT code strained the relaxed crystal in r²SCAN0. Its stresses are corrected for a coarse k-mesh by runs of r²SCAN."], "values": {"bulk_modulus_in_GPa": 85, "shear_modulus_in_GPa": 38, "Young's_modulus_in_GPa": 98}, "structure": {"cell": {"a": 5.319, "c": 10.441}, "sites": [["Cu", "4a", 0, 0, 0], ["Al", "4b", 0, 0, 0.5], ["S", "8d", 0.2618, 0.25, 0.125]], "relaxed_in": "r²SCAN0", "starting_structure": "a measured one from the Crystallography Open Database"}, "notes_on_the_results": {"notes": ["Elastic constants in GPa (atoms relaxed under strains of about 1%, x along a and y in the plane of a and b): C₁₁ = 114, C₁₂ = 66.7, C₁₃ = 71.5, C₃₃ = 121, C₄₄ = 52.3, C₆₆ = 51.2.", "A polycrystal, by Hill's mean: bulk modulus 85.3 GPa, shear modulus 37.6 GPa, Young's modulus 98.4 GPa, Poisson's ratio 0.31.", "Held at the hybrid's lattice and not its own, and with its atoms relaxed, r²SCAN gives a bulk modulus of 85.8 GPa and a shear modulus of 38.2 GPa."]}, "run_times": {"this_calculation": ["r²SCAN relaxation in a fixed cell for the elastic constants, 3 runs (8 atoms, 147 k-points): from 29 s (3 steps) to 49 s (5 steps) on 4 vCPUs (AMD EPYC), summing to 2.1 min.", "r²SCAN relaxation in a fixed cell for the elastic constants, 2 runs (8 atoms, 147 k-points, 5 steps): 10 to 18 s each on 16 vCPUs.", "r²SCAN0 relaxation in a fixed cell for the elastic constants, 4 runs (8 atoms, 32 k-points, 3 steps): 83 s to 4.3 min each on 16 vCPUs, summing to 8.9 min.", "r²SCAN single point for the elastic constants, 8 runs (8 atoms): from 3 s (32 k-points) to 13 s (147 k-points) on 4 vCPUs (AMD EPYC), summing to 57 s.", "Together these used 2.7 vCPU-hours."]}}